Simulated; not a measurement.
{"formula": "Am(CN2)Cl", "space_group": "P2_1/m", "property": "relaxed structure and formation energy", "method": {"name": "r²SCAN", "program": "dft", "known_error": "On compounds of Pa to Cm in our tests, with or without rVV10, it missed over 50 measured formation enthalpies by 0.07 to 0.08 eV per atom and 147 volumes by 2.2% on average."}, "notes": ["DFT took every step of the relaxation. No distortion of lower symmetry was looked for, except any that an order of spins or orbitals brings, so the crystal may be unstable against one.", "The values with spin–orbit coupling rest on a further run, with no atom moved and the spins started along c. All the others leave it out. With Pa to Cm we haven't tested the coupling's effect on the formation energy against measurement, and it can differ much between functionals and between programs.", "The hull is built from a list of measured and predicted phases of these elements, in the same method. Most of those were relaxed by a learned potential and then loosely by DFT, which in a few left the potential's cell as it was.", "In our tests the cohesive energies of Th to Cm missed by up to 1 eV per atom.", "The density takes Am's mass number as 243.", "A label such as N1 counts that element's sites, in the structure's order.", "Our list of phases has no other structure of this formula, so none was compared.", "Nearly all the compounds of Am from which the hull is built are copies of like elements' compounds, so a missing competing phase is likelier than usual.", "A partly filled 5f shell has several states in r²SCAN, and a calculation can end in one that is up to 0.1 eV per atom above the lowest, with another gap and another ranking of the magnetic orders. In our tests against measurement, r²SCAN bound trivalent americium too weakly, by about 0.8 eV for each Am atom, and tetravalent by 0.4. So it can make americium divalent where it really isn't.", "The moments on americium are the spins alone, without the orbital moment. In trivalent americium, the usual kind, the orbital moment cancels the spin, so americium may really have no moment.", "Americium has no stable isotope, so this crystal is radioactive.", "r²SCAN can choose the wrong magnetic order, or give one to a crystal that really has none."], "values": {"formation_energy_eV_per_atom": -1.136, "energy_above_hull_meV_per_atom": 0, "cohesive_energy_eV_per_atom": 5.29, "band_gap_eV": 0.16, "gap_is_direct": false, "least_direct_gap_eV": 0.21, "density_g_per_cm3": 7.02, "volume_Å3_per_atom": 15.07, "magnetic_order": "ferromagnetic", "kind_of_order_is_decided_in_this_method": true, "net_moment_μB_per_formula_unit": 6.0, "formation_energy_with_spin_orbit_eV_per_atom": -1.164, "band_gap_with_spin_orbit_eV": 0.15, "dimensions_of_bonding": 3, "is_polar": false, "nearest_neighbours_Å": {"C–N": 1.21, "Am–N": 2.48, "Am–Cl": 2.99}, "neighbours": {"Am": "5 N (2 at 2.48, 2 at 2.56 and 1 at 2.59 Å) and 4 Cl (2 at 2.99, 1 at 3.06 and 1 at 3.12 Å)", "C": "2 N at 1.21 and 1.24 Å (178° apart)", "N1": "1 C at 1.24 Å and 3 Am (2 at 2.56 and 1 at 2.59 Å)", "N2": "1 C at 1.21 Å and 2 Am at 2.48 Å", "Cl": "4 Am (2 at 2.99, 1 at 3.06 and 1 at 3.12 Å)"}, "shortest_distances_of_other_pairs_Å": {"Am–C": 3.14, "Am–Am": 3.92}, "lowest_mixture_of_other_formulas": [{"formula": "Am2(CN2)3", "space_group": "C2/m", "share_of_atoms": 0.66, "formation_energy_eV_per_atom": -0.664, "structure_is_by_analogy": true}, {"formula": "Am2Cl5", "space_group": "C2/c", "share_of_atoms": 0.28, "formation_energy_eV_per_atom": -2.492, "structure_is_by_analogy": true}, {"formula": "N2", "space_group": "Pa-3", "share_of_atoms": 0.04, "formation_energy_eV_per_atom": -0.016, "structure_is_from": "the Materials Project"}, {"formula": "C", "share_of_atoms": 0.02}], "energy_above_that_mixture_meV_per_atom": 0}, "structure": {"cell": {"a": 5.256, "b": 3.92, "c": 7.464, "beta": 101.51}, "sites": [["Am", "2e", 0.1731, 0.25, 0.2347], ["C", "2e", 0.3544, 0.25, 0.858], ["N", "2e", 0.1282, 0.25, 0.8824], ["N", "2e", 0.5777, 0.25, 0.8388], ["Cl", "2e", 0.7429, 0.25, 0.4564]], "relaxed_in": "r²SCAN", "before_relaxation": {"source": "a guess, made by putting other elements into another crystal's structure, with its cell estimated from like compounds, by learned potentials and a fit to DFT's volumes", "space_group": "P2_1/m", "cell": {"a": 5.331, "b": 3.862, "c": 7.451, "beta": 100.38}, "sites": [["Am", "2e", 0.1731, 0.25, 0.2346], ["C", "2e", 0.3474, 0.25, 0.858], ["N", "2e", 0.1222, 0.25, 0.882], ["N", "2e", 0.5688, 0.25, 0.8388], ["Cl", "2e", 0.748, 0.25, 0.4656]]}}, "notes_on_the_results": {"notes": ["Through its 5 N and 4 Cl, Am shares faces with 2 Am, edges with 6 Am, and corners with 2 Am. That count leaves out C.", "The formation energy is relative to distorted double hcp Am (antiferromagnetic in r²SCAN, unlike the real metal), graphite, N₂ molecules and Cl₂ molecules.", "The relaxed crystal is itself among the listed phases, one built by analogy with a form of LaCN₂Cl.", "The band gap is indirect, from the zone-boundary point k = (0.5, 0, 0) to a point near k = (0.5, 0.26, −0.5). Both edges of the gap belong to the majority spin. The least direct gap within one spin lies at the zone-boundary point k = (0.5, 0, −0.5). r²SCAN puts the filled 5f levels of americium too high and the empty ones too low, so the real gap may be much wider than r²SCAN's, as it was by 1.5 to 2 eV in our tests of three dioxides. Here k is in the reciprocal axes of the conventional cell.", "Spin–orbit coupling changes the gap by at most a third, and on average narrows the direct gaps by under a third of the least one, so the bands are taken not to be inverted by it."]}, "run_times": {"relaxation_and_ground_state": ["r²SCAN single point, 6 runs (10 atoms, spin-polarised): from 38 s (60 k-points) to 67 s (120 k-points, light settings) on 4 vCPUs (Intel Xeon), summing to 5.6 min.", "r²SCAN single point, 14 runs (spin-polarised): from 11 s (20 atoms, 60 k-points, light settings) to 36 s (10 atoms, 252 k-points) on 16 vCPUs (Intel Xeon), summing to 5.3 min.", "r²SCAN relaxation (10 atoms, 120 k-points, spin-polarised, 8 steps): 51 s on 16 vCPUs (Intel Xeon).", "r²SCAN single point with band energies, 2 runs (10 atoms, 280 k-points, spin-polarised): 45 s (bands at 41 k-points) and 52 s (bands at 238 k-points) on 16 vCPUs (Intel Xeon).", "r²SCAN single point with band energies (10 atoms, 80 k-points, bands at 21 k-points, spin-polarised): 55 s on 4 vCPUs (Intel Xeon).", "r²SCAN+SOC single point with band energies, 2 runs (10 atoms, 80 k-points): 46 s (bands at 21 k-points) and 2.8 min (with a search for the band edges over many further k-points) on 16 vCPUs (Intel Xeon).", "Together these used 3.5 vCPU-hours."]}}